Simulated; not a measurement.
{"formula": "C14H11N3O5", "space_group": "P-1", "property": "band gap", "method": {"name": "HSE06, without phonons or spin–orbit coupling, but for the values that name the coupling", "program": "dft", "known_error": ""}, "notes": ["HSE06's band edges were sought on its k-mesh, at points where the ground state's bands lie at or near their edges, and where its own levels pointed to a narrower gap. So a place that symmetry doesn't fix is usually taken from those bands, and is only rough.", "Coordinates of k are in the reciprocal axes of the conventional cell."], "caution": "The crystal's structure or ground state is in some doubt; see the notes after the results.", "values": {"band_gap_eV": 2.85, "gap_type": "indirect", "valence_top_at": "zone-boundary point k = (0.5, 0.5, 0.5)", "conduction_bottom_at": "near k = (0.2, 0.17, −0.04)", "least_direct_gap_eV": 2.92, "least_direct_gap_at": "zone-boundary point k = (0, 0, 0.5)", "band_gap_with_spin_orbit_eV": 2.85}, "structure": {"cell": {"a": 7.417, "b": 7.943, "c": 12.181, "alpha": 74.32, "beta": 73.86, "gamma": 87.91}, "sites": [["C", "2i", 0.0318, 0.1572, 0.2377], ["C", "2i", 0.0292, 0.3301, 0.9199], ["C", "2i", 0.0692, 0.8296, 0.0818], ["C", "2i", 0.1251, 0.2201, 0.6021], ["C", "2i", 0.1281, 0.3057, 0.2332], ["C", "2i", 0.1387, 0.1783, 0.7187], ["C", "2i", 0.1282, 0.0277, 0.1895], ["C", "2i", 0.2848, 0.2678, 0.5077], ["C", "2i", 0.3125, 0.1887, 0.7406], ["C", "2i", 0.32, 0.3249, 0.1779], ["C", "2i", 0.3236, 0.0439, 0.142], ["C", "2i", 0.42, 0.1939, 0.1349], ["C", "2i", 0.4572, 0.2747, 0.5314], ["C", "2i", 0.4726, 0.2382, 0.6465], ["H", "2i", 0.0107, 0.785, 0.4141], ["H", "2i", 0.0778, 0.5965, 0.0333], ["H", "2i", 0.0544, 0.4066, 0.2697], ["H", "2i", 0.106, 0.4127, 0.8337], ["H", "2i", 0.1193, 0.8541, 0.7254], ["H", "2i", 0.1286, 0.289, 0.9725], ["H", "2i", 0.2772, 0.301, 0.417], ["H", "2i", 0.3223, 0.1534, 0.8308], ["H", "2i", 0.3984, 0.9399, 0.1095], ["H", "2i", 0.392, 0.7541, 0.3379], ["H", "2i", 0.4295, 0.7912, 0.9037], ["O", "2i", 0.1882, 0.9114, 0.9938], ["O", "2i", 0.2229, 0.6676, 0.5441], ["O", "2i", 0.3279, 0.6003, 0.205], ["O", "2i", 0.3851, 0.6609, 0.668], ["O", "2i", 0.4194, 0.4865, 0.9008], ["N", "2i", 0.0251, 0.8829, 0.1863], ["N", "2i", 0.4169, 0.4897, 0.16], ["N", "2i", 0.3725, 0.6813, 0.5667]], "relaxed_in": "r²SCAN+rVV10", "starting_structure": "a measured one from the Crystallography Open Database"}, "ground_state": {"method": "r²SCAN+rVV10", "program": "dft", "energy_above_hull_meV_per_atom": 419, "band_gap_eV": 2.09, "magnetic_order": "none"}, "notes_on_the_results": {"notes": ["Spin–orbit coupling doesn't change the gap in r²SCAN on this structure, and so is taken not to change HSE06's.", "The remaining notes are on the crystal's structure and ground state.", "The crystal's relaxation moved far from the starting structure."]}, "run_times": {"this_property": ["HSE06 single point with band energies (66 atoms, 18 k-points, bands at 8 k-points): 52 s on 32 vCPUs (Intel Xeon).", "r²SCAN single point, 2 runs (66 atoms): 7 s (18 k-points) and 17 s (72 k-points) on 16 vCPUs (AMD EPYC).", "r²SCAN single point with band energies, 3 runs (66 atoms, 18 k-points): from 11 s (bands at 45 k-points) to 26 s (bands at 82 k-points) on 16 vCPUs, summing to 54 s.", "r²SCAN+SOC single point with band energies (66 atoms, 18 k-points, with a search for the band edges over many further k-points): 31 s on 16 vCPUs (Intel Xeon).", "Together these used 57 vCPU-minutes.", "Of these, the runs added for a study of the band edges with spin–orbit coupling (methods run: r²SCAN, r²SCAN+SOC) used 29 vCPU-minutes.", "A calculation may also rest on runs that weren't added for it."]}}